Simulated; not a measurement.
{"material": "Pm-3m VRh₃(110) on C2/c Ta₆S(10-1)", "family": "joints between two conductors", "design": {"substrate": "Ta6S", "film": "VRh3", "fit": 1}, "method": "One abrupt interface between two stoichiometric slabs in vacuum, at 0 K, with the film strained to the substrate. Indices are on the axes of each space group's standard setting. Each crystal was relaxed beforehand in r²SCAN+rVV10 in VASP. The learned potential PET-MAD ranked its faces and endings, and with D3 chose the arrangement, and but for magnetic metals and some other magnets set the film's thinning and inner displacements and each slab's far face, which DFT holds as they are. r²SCAN+rVV10 in our DFT code (PAW, 480 eV, dipole correction) relaxed up to 6 Å on each side of the interface, and the same atoms of each slab alone, for up to three pairs of endings. The values are those of the pair with the highest work of separation less the cost of its two cuts, which is the potential's less what the bare slabs gain in DFT.", "check_against_measurements": {"summary": "The works were compared with published values for 30 pairs. The 6 pairs of solid elements, whose values rest on estimated surface energies, were 0.27 J/m² off (root mean square), but the 24 of a metal on a carbide, nitride or boride, mostly measured as liquid drops and then raised by 28% (the median by which the solid metals' calculated surface energies exceed their liquids' measured surface tensions), were 1.3 J/m² too high on average, and their differences hardly beat predicting none (1.15 against 1.26 J/m²). The work functions of 41 faces, nearly all of elements, were 0.31 eV off, and 0.11 eV too low on average. Works between other compounds, and the distance, are unchecked. About a fifth of the library was added after this comparison: most of its magnets, ordered alloys and semimetals, every crystal of over 24 atoms, and those with Pr, Nd or a noble gas.", "properties": {"work of separation": {"bar": "missed, with an error in a change of 1.18 J/m², against a bar of 0.45 and 1.44 for predicting no change", "least_change_taken_as_resolved": "1.45 J/m²"}, "contact potential": {"bar": "missed, with an error in a change of 0.41 eV, against a bar of 0.30 and 0.82 for predicting no change", "least_change_taken_as_resolved": "0.45 eV"}}}, "warnings": ["Only those faces of Ta₆S that have small cells were tried, so it may have one of lower energy.", "Nothing tests how far the two crystals would react in time, or whether this interface could be grown. Other faces, endings or oxygen contents can give very different values."], "caution": "Some of these results are doubtful; see the notes after them.", "substrate": {"formula": "Ta6S", "space_group": "C2/c", "lattice_lengths_A": [14.161, 5.256, 14.791], "face": "(10-1)", "cells_in_the_ending": 1, "outer_planes_before_relaxing": "Ta₂, Ta₂ at 0.3 Å, Ta₂S₂ at 0.8 Å, Ta₂ at 1.2 Å", "on_the_relaxed_bare_face": "each element's outermost atom lies at a depth of 0.0 Å for Ta and 0.3 Å for S", "bare_work_function_eV": 3.89}, "film": {"formula": "VRh3", "space_group": "Pm-3m", "lattice_lengths_A": [3.769, 3.769, 3.769], "face": "(110)", "cells_in_the_ending": 1, "outer_planes_before_relaxing": "Rh₂, VRh at 1.3 Å, Rh₂ at 2.7 Å", "on_the_relaxed_bare_face": "each element's outermost atom lies at a depth of 0.0 Å for Rh and 1.2 Å for V", "note": "The lattice lengths are the unstrained crystal's, and the bare levels the strained film's.", "bare_work_function_eV": 4.32}, "fit": "4 cells of VRh₃(110) on 1 of Ta₆S(10-1), with [1-10] along [010], in 78.3 Å² and 136 atoms; the film is strained by −1.1% and −1.4% in the plane and +1.0% along its normal", "values": {"work_of_separation_J_per_m2": 4.79, "shortest_distance_across_A": 2.29, "contact_potential_eV": 0.42}, "standard_errors": {"work_of_separation_J_per_m2": 0.12, "contact_potential_eV": 0.08, "shortest_distance_across_A": 0.02}, "definitions": {"work_of_separation_J_per_m2": "The energy to part the interface into two relaxed slabs, with the film still strained.", "shortest_distance_across_A": "The shortest distance between an atom of the substrate and one of the film.", "contact_potential_eV": "The film's work function less the substrate's, on the bare faces that join.", "standard_errors": "Rough allowances for tied endings, a field in a slab, charge in r²SCAN's bands or a semimetal's gap on the k-mesh. They aren't statistical, and leave out the method's own error."}, "search": ["the learned potential PET-MAD, with D3's dispersion, relaxed 30 placings of 3 pairs of endings, and has a work of separation of 5.07 J/m² for this one", "Ta₆S ends, before relaxing and in one cell of its face, in Ta₂, Ta₂ at 0.3 Å, Ta₂S₂ at 0.8 Å, Ta₂ at 1.2 Å", "VRh₃ ends, before relaxing and in one cell of its face, in Rh₂, VRh at 1.3 Å, Rh₂ at 2.7 Å"], "other_endings": ["in the same DFT with VRh₃ ending in Rh, VRh at 1.3 Å, Rh₂ at 2.7 Å (the cut goes through a plane of Rh₂, and leaves it partly filled, with Rh), which ranks 0.03 J/m² behind: contact potential +0.25 eV and work of separation 4.94 J/m², with a bare work function of 4.15 eV for VRh₃ and Rh–S nearest across (its joined cell's furthest atom, of Rh, moved 1.66 Å; less sure, for a rearranged joined cell and a rearranged bare slab)", "in the same DFT with VRh₃ ending in VRh, Rh₂ at 1.3 Å, VRh at 2.7 Å, which ranks 0.23 J/m² behind: contact potential +0.43 eV and work of separation 4.55 J/m², with a bare work function of 4.33 eV for VRh₃ and V–S nearest across (its joined cell's furthest atom, of Rh, moved 1.86 Å; less sure, for a rearranged joined cell)", "another pair of endings ties with the first, in this ranking or in the potential's alone, so its values could have come first"], "bonding": "shortest distance across 2.29 Å (Rh–S, the film's atom first); contacts within 1.17 times their covalent radii and 0.7 Å of both atoms' shortest: Rh–S 5.1 per nm² at 2.29–2.73 Å, Rh–Ta 29.4 per nm² at 2.37–2.99 Å, V–Ta 2.6 per nm² at 3.04–3.19 Å", "structure": {"cell_A": [[5.256, 0.0, 0.0], [0.0, 14.904, 0.0], [0.0, 0.0, 38.4]], "symbols": "Ta Ta Ta Ta S S Ta Ta Ta Ta Ta Ta Ta Ta Ta Ta Ta Ta Ta Ta Ta Ta S S Ta Ta Ta Ta Ta Ta Ta Ta S S Ta Ta Ta Ta Ta Ta Ta Ta Ta Ta Ta Ta Ta Ta Ta Ta S S Ta Ta Ta Ta V Rh Rh Rh V Rh Rh Rh V Rh Rh Rh V Rh Rh Rh V Rh Rh Rh V Rh Rh Rh V Rh Rh Rh V Rh Rh Rh V Rh Rh Rh V Rh Rh Rh V Rh Rh Rh V Rh Rh Rh V Rh Rh Rh V Rh Rh Rh V Rh Rh Rh V Rh Rh Rh V Rh Rh Rh V Rh Rh Rh V Rh Rh Rh V Rh Rh Rh", "substrate_atoms": 56, "positions_from_the_learned_potential_A": [[1.66, 7.24, 6.96], [0.97, 14.69, 6.96], [3.52, 1.13, 7.05], [4.37, 8.58, 7.05], [3.05, 3.67, 7.21], [4.84, 11.12, 7.21], [3.53, 13.2, 7.74], [4.35, 5.75, 7.74], [1.71, 9.88, 7.94], [0.92, 2.43, 7.94], [1.64, 5.15, 8.92], [0.99, 12.6, 8.92], [4.83, 0.28, 9.34], [3.06, 7.73, 9.33], [0.42, 7.77, 9.41], [2.21, 0.32, 9.41], [3.57, 2.88, 9.62], [4.32, 10.34, 9.62], [3.49, 12.94, 10.73], [4.39, 5.49, 10.74], [1.84, 9.84, 11.02], [0.79, 2.38, 11.02], [2.17, 4.42, 11.18], [0.46, 11.87, 11.18], [1.82, 6.82, 11.62], [0.81, 14.27, 11.62], [3.58, 0.75, 11.92], [4.31, 8.2, 11.92], [4.31, 10.74, 12.88], [3.58, 3.28, 12.88], [0.78, 4.63, 13.17], [1.84, 12.07, 13.21], [0.42, 7.05, 13.58], [2.21, 14.48, 13.6], [0.75, 1.6, 13.77], [1.85, 9.09, 13.79], [4.44, 13.42, 14.12], [3.45, 5.99, 14.07], [4.4, 8.65, 15.12], [3.45, 1.16, 15.14], [2.13, 3.67, 15.42], [0.52, 11.13, 15.52], [3.14, 11.16, 15.58], [4.73, 3.7, 15.48], [0.9, 6.24, 15.77], [1.76, 13.66, 15.84], [0.77, 1.43, 16.87], [1.87, 8.86, 16.8], [4.45, 13.22, 17.17], [3.39, 5.81, 17.18], [4.91, 7.73, 17.32], [3.2, 0.4, 17.44], [4.53, 10.22, 17.92], [3.41, 2.91, 17.94], [0.78, 4.19, 17.78], [1.91, 11.56, 18.26], [0.61, 14.24, 31.29], [3.23, 14.23, 31.44], [1.91, 1.19, 30.24], [4.55, 1.19, 30.24], [3.23, 14.24, 28.84], [0.6, 14.24, 28.85], [4.54, 1.19, 27.5], [1.92, 1.19, 27.5], [0.6, 14.24, 26.16], [3.23, 14.24, 26.16], [1.92, 1.2, 24.82], [4.55, 1.2, 24.82], [3.21, 14.21, 23.35], [0.62, 14.21, 23.47], [4.57, 1.14, 22.07], [1.96, 1.22, 22.14], [0.64, 14.24, 20.94], [3.15, 14.19, 20.72], [1.8, 1.57, 19.47], [4.55, 0.99, 19.28], [0.61, 3.06, 31.29], [3.23, 3.06, 31.44], [1.91, 4.92, 30.24], [4.55, 4.92, 30.24], [3.23, 3.06, 28.84], [0.6, 3.06, 28.85], [4.54, 4.92, 27.5], [1.92, 4.92, 27.5], [0.6, 3.06, 26.16], [3.23, 3.06, 26.16], [1.92, 4.92, 24.82], [4.55, 4.92, 24.82], [3.25, 3.04, 23.51], [0.59, 3.03, 23.48], [4.55, 4.95, 22.23], [1.93, 4.86, 22.21], [0.6, 3.15, 20.82], [3.37, 3.09, 20.8], [2.08, 5.03, 19.59], [4.62, 5.1, 19.59], [0.61, 6.78, 31.29], [3.23, 6.78, 31.44], [1.91, 8.64, 30.24], [4.55, 8.65, 30.24], [3.23, 6.78, 28.84], [0.6, 6.78, 28.85], [4.54, 8.65, 27.5], [1.92, 8.65, 27.5], [0.6, 6.78, 26.16], [3.23, 6.78, 26.16], [1.92, 8.65, 24.82], [4.55, 8.65, 24.82], [3.24, 6.79, 23.54], [0.63, 6.81, 23.49], [4.55, 8.7, 22.15], [1.94, 8.77, 22.17], [0.72, 6.79, 20.94], [3.16, 6.83, 21.04], [1.92, 8.67, 19.31], [4.58, 8.21, 19.51], [0.61, 10.51, 31.29], [3.23, 10.51, 31.44], [1.91, 12.37, 30.24], [4.55, 12.37, 30.24], [3.23, 10.51, 28.84], [0.6, 10.51, 28.85], [4.54, 12.37, 27.5], [1.92, 12.37, 27.5], [0.6, 10.51, 26.16], [3.23, 10.51, 26.16], [1.92, 12.37, 24.82], [4.55, 12.37, 24.82], [3.23, 10.54, 23.5], [0.58, 10.53, 23.51], [4.46, 12.34, 22.14], [1.84, 12.28, 21.97], [0.61, 10.33, 20.76], [3.28, 10.51, 20.54], [1.41, 14.1, 18.46], [4.9, 12.33, 19.53]], "relaxed_positions_A": [[1.66, 7.24, 6.96], [0.97, 14.69, 6.96], [3.52, 1.13, 7.05], [4.37, 8.58, 7.05], [3.05, 3.67, 7.21], [4.84, 11.12, 7.21], [3.53, 13.2, 7.74], [4.35, 5.75, 7.74], [1.71, 9.88, 7.94], [0.92, 2.43, 7.94], [1.64, 5.15, 8.92], [0.99, 12.6, 8.92], [4.83, 0.28, 9.34], [3.06, 7.73, 9.33], [0.42, 7.77, 9.41], [2.21, 0.32, 9.41], [3.57, 2.88, 9.62], [4.32, 10.34, 9.62], [3.49, 12.94, 10.73], [4.39, 5.49, 10.74], [1.84, 9.84, 11.02], [0.79, 2.38, 11.02], [2.17, 4.42, 11.18], [0.46, 11.87, 11.18], [1.82, 6.82, 11.62], [0.81, 14.27, 11.62], [3.58, 0.75, 11.92], [4.31, 8.2, 11.92], [4.31, 10.74, 12.88], [3.58, 3.28, 12.88], [0.78, 4.63, 13.18], [1.84, 12.06, 13.22], [0.42, 7.07, 13.59], [2.22, 14.49, 13.6], [0.78, 1.61, 13.81], [1.84, 9.1, 13.8], [4.43, 13.4, 14.11], [3.46, 5.97, 14.06], [4.4, 8.63, 15.17], [3.45, 1.16, 15.18], [2.14, 3.69, 15.44], [0.51, 11.15, 15.54], [3.14, 11.16, 15.61], [4.74, 3.7, 15.49], [0.9, 6.24, 15.77], [1.75, 13.67, 15.83], [0.78, 1.43, 16.87], [1.86, 8.88, 16.81], [4.44, 13.21, 17.21], [3.42, 5.79, 17.25], [4.95, 7.69, 17.39], [3.21, 0.4, 17.5], [4.51, 10.19, 17.94], [3.43, 2.9, 17.99], [0.79, 4.17, 17.82], [1.92, 11.57, 18.33], [0.61, 14.22, 31.35], [3.24, 14.22, 31.51], [1.92, 1.18, 30.3], [4.56, 1.18, 30.3], [3.24, 14.22, 28.91], [0.61, 14.22, 28.91], [4.55, 1.18, 27.57], [1.93, 1.18, 27.56], [0.61, 14.22, 26.23], [3.24, 14.22, 26.23], [1.93, 1.18, 24.88], [4.55, 1.18, 24.88], [3.22, 14.2, 23.43], [0.63, 14.21, 23.54], [4.59, 1.12, 22.13], [1.98, 1.2, 22.22], [0.66, 14.19, 20.99], [3.16, 14.18, 20.78], [1.8, 1.54, 19.53], [4.55, 0.99, 19.37], [0.61, 3.05, 31.35], [3.24, 3.04, 31.51], [1.92, 4.91, 30.3], [4.56, 4.91, 30.3], [3.24, 3.05, 28.91], [0.61, 3.05, 28.91], [4.55, 4.91, 27.57], [1.93, 4.91, 27.56], [0.61, 3.05, 26.23], [3.24, 3.05, 26.23], [1.93, 4.91, 24.88], [4.55, 4.91, 24.88], [3.26, 3.04, 23.56], [0.59, 3.02, 23.53], [4.56, 4.94, 22.28], [1.93, 4.86, 22.26], [0.61, 3.09, 20.88], [3.37, 3.05, 20.87], [2.09, 4.97, 19.64], [4.61, 5.03, 19.63], [0.61, 6.77, 31.35], [3.24, 6.77, 31.51], [1.92, 8.63, 30.3], [4.56, 8.63, 30.3], [3.24, 6.77, 28.91], [0.61, 6.77, 28.91], [4.55, 8.63, 27.57], [1.93, 8.63, 27.56], [0.61, 6.77, 26.23], [3.24, 6.77, 26.23], [1.93, 8.64, 24.88], [4.55, 8.64, 24.88], [3.24, 6.78, 23.54], [0.63, 6.79, 23.56], [4.56, 8.68, 22.21], [1.95, 8.74, 22.23], [0.73, 6.78, 20.97], [3.15, 6.82, 21.02], [1.96, 8.74, 19.31], [4.63, 8.25, 19.59], [0.61, 10.5, 31.35], [3.24, 10.5, 31.51], [1.92, 12.36, 30.3], [4.56, 12.36, 30.3], [3.24, 10.5, 28.91], [0.61, 10.5, 28.91], [4.55, 12.36, 27.57], [1.93, 12.36, 27.56], [0.61, 10.5, 26.23], [3.24, 10.5, 26.23], [1.93, 12.36, 24.88], [4.55, 12.36, 24.88], [3.25, 10.51, 23.54], [0.6, 10.52, 23.57], [4.5, 12.33, 22.18], [1.89, 12.3, 22.1], [0.63, 10.35, 20.81], [3.26, 10.53, 20.63], [1.44, 14.08, 18.5], [4.83, 12.34, 19.54]], "largest_force_eV_per_A": 0.067}, "notes_on_the_results": {"warnings": ["The joined cell has rearranged, moving an atom of Rh in VRh₃ by 2.1 Å, and another search could end elsewhere."]}, "run_times": ["structure search with the learned potential PET-MAD and D3 (136 atoms): 418 s on 16 vCPUs (AMD EPYC).", "r²SCAN+rVV10 relaxation of a slab in our DFT code, 7 runs (56 to 136 atoms): 104 to 1,121 s each on 16 vCPUs (AMD EPYC, Intel Xeon).", "r²SCAN+rVV10 single point of a slab in our DFT code, 7 runs (56 to 136 atoms): 51 to 524 s each on 16 vCPUs (Intel Xeon)."]}